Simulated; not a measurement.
{"formula": "K4Si23", "space_group": "Pm-3n", "property": "plasma frequency and Fermi velocity", "method": {"name": "r²SCAN", "program": "The DFT code and BoltzTraP2 26.3.1", "known_error": "In our tests on 28 metals, its plasma frequencies missed the measured ones by 13% in the median and were mostly too high, most of all in the magnets Fe and FeSn, at 1.7 and 2.6 times the measured."}, "notes": ["BoltzTraP2 interpolated the bands from 168 irreducible k-points. The sums over the Fermi surface are at 300 K, without spin–orbit coupling. The plasma frequency is Drude's, unscreened. All electrons are taken to have one mean free path λ, which isn't calculated. Correlations that make electrons heavier are left out."], "values": {"plasma_frequency_eV": 2.01, "rms_fermi_velocity_1e5_m_per_s": 2.93, "resistivity_times_mean_free_path_1e-16_ohm_m2": 38.6}, "structure": {"cell": {"a": 10.294}, "sites": [["K", "2a", 0, 0, 0], ["K", "6c", 0.25, 0, 0.5], ["Si", "6d", 0.25, 0.5, 0], ["Si", "16i", 0.1849, 0.1849, 0.1849], ["Si", "24k", 0, 0.1186, 0.3066]], "relaxed_in": "r²SCAN", "starting_structure": "a calculated one from the Materials Project"}, "ground_state": {"method": "r²SCAN", "program": "dft", "energy_above_hull_meV_per_atom": 11, "magnetic_order": "none"}, "notes_on_the_results": {"notes": ["On their own k-mesh, these sums have 0.36 states per eV and atom at the Fermi level.", "The remaining notes are on the crystal's structure and ground state.", "The ground state's Fermi level lies about 0.7 eV above a gap of about 1.3 eV, with 8 electrons between them for every 54 atoms."]}, "run_times": {"this_property": ["r²SCAN single point with band energies, 9 runs (54 atoms, 54 k-points): from 10 s (bands at 10 k-points) to 2.3 min (bands at 320 k-points) on 16 vCPUs (AMD EPYC), summing to 11 min.", "BoltzTraP2, band interpolation and Boltzmann transport, 5 runs (54 atoms, 11 bands): from 2 s (10 irreducible k-points) to 3 s (168 irreducible k-points) on 4 vCPUs (Intel Xeon), summing to 11 s.", "Together these used 3.0 vCPU-hours."]}}